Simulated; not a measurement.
{"series": "Ions by the loss of CH2tBu from M(CH2tBu)Cl2, in the gas", "what_changes": "the central atom, M", "about": "These values are gathered from the members' own records, and the series may have further members that aren't given here. A pair of members is compared in the methods that have both. The methods disagree on it if two put it in opposite orders, each by more than any stated margin, and it's otherwise too close to tell if one is within that margin. Signs are counted likewise. A percentage is null where the mean size is within the margin. Agreement between methods doesn't show that they're right.", "quantities": [{"quantity": "the threshold at 0 K of dissociative attachment, with the electron on what is lost, in eV", "methods_and_checks": ["A threshold is the least energy that an electron has to bring for the parts at rest, with no barrier or resonance calculated, and a negative one means that the step gives out energy. Single points in PySCF, in a triple-zeta basis with diffuse functions (quadruple zeta for CCSD(T)), on ωB97X-D3(BJ) structures, with a shared spin–orbit shift and, unless the value is vertical, zero-point energy. A member may never have been made. Each ion has the lowest form that any start reached. Other isomers weren't searched for, and may lie lower. Thresholds of attachment aren't checked against measurements."], "members": [{"member": "e⁻ + B(CH2tBu)Cl2 → BCl2 + CH2tBu⁻", "ωB97M-V": 4.37, "PBE0-D3(BJ)": 4.28, "r²SCAN-D4": 4.05, "B2GP-PLYP-D3(BJ)": 4.3, "CCSD(T)": 4.25}, {"member": "e⁻ + Al(CH2tBu)Cl2 → AlCl2 + CH2tBu⁻", "ωB97M-V": 3.43, "PBE0-D3(BJ)": 3.33, "r²SCAN-D4": 3.18, "B2GP-PLYP-D3(BJ)": 3.35, "CCSD(T)": 3.31}, {"member": "e⁻ + Ga(CH2tBu)Cl2 → GaCl2 + CH2tBu⁻", "ωB97M-V": 3.04, "PBE0-D3(BJ)": 3.08, "r²SCAN-D4": 2.94, "B2GP-PLYP-D3(BJ)": 3.13}, {"member": "e⁻ + In(CH2tBu)Cl2 → InCl2 + CH2tBu⁻", "ωB97M-V": 2.58, "PBE0-D3(BJ)": 2.58, "r²SCAN-D4": 2.42, "B2GP-PLYP-D3(BJ)": 2.63}], "agreement": {"margin": 0.05, "all methods": {"on_each_member's_sign": {"agree": 4, "disagree": 0}, "on_each_pair's_order": {"agree": 6, "disagree": 0}}, "PBE0-D3(BJ) against ωB97M-V": {"on_each_member's_sign": {"agree": 4, "disagree": 0}, "on_each_pair's_order": {"agree": 6, "disagree": 0}, "mean_difference": -0.0375, "mean_absolute_difference_as_percent_of_the_mean_size": 1.7, "mean_absolute_difference_in_changes_between_members_as_percent_of_their_mean_size": 8.9}, "r²SCAN-D4 against ωB97M-V": {"on_each_member's_sign": {"agree": 4, "disagree": 0}, "on_each_pair's_order": {"agree": 6, "disagree": 0}, "mean_difference": -0.208, "mean_absolute_difference_as_percent_of_the_mean_size": 6.2, "mean_absolute_difference_in_changes_between_members_as_percent_of_their_mean_size": 13.0}, "B2GP-PLYP-D3(BJ) against ωB97M-V": {"on_each_member's_sign": {"agree": 4, "disagree": 0}, "on_each_pair's_order": {"agree": 6, "disagree": 0}, "mean_difference": -0.0025, "mean_absolute_difference_as_percent_of_the_mean_size": 2.2, "mean_absolute_difference_in_changes_between_members_as_percent_of_their_mean_size": 10.9}, "CCSD(T) against ωB97M-V": {"on_each_member's_sign": {"agree": 2, "disagree": 0}, "on_each_pair's_order": {"agree": 1, "disagree": 0}, "mean_difference": -0.12, "mean_absolute_difference_as_percent_of_the_mean_size": 3.1, "mean_absolute_difference_in_changes_between_members_as_percent_of_their_mean_size": 0.0}}}, {"quantity": "the threshold at 0 K of dissociative ionisation, in eV", "methods_and_checks": ["A threshold is the least energy that an electron has to bring for the parts at rest, with no barrier or resonance calculated, and a negative one means that the step gives out energy. Single points in PySCF, in a triple-zeta basis with diffuse functions (quadruple zeta for CCSD(T)), on ωB97X-D3(BJ) structures, with a shared spin–orbit shift and, unless the value is vertical, zero-point energy. A member may never have been made. Each ion has the lowest form that any start reached. Other isomers weren't searched for, and may lie lower. The check that follows covers only the members that are marked as within it. On 16 measured thresholds of dissociative ionisation (of halomethanes, three hydrides and three carbonyls), ωB97M-V is off by a mean of 0.25 eV (2.1%), which passes the limit of 3% that was set beforehand, as do its trends."], "members": [{"member": "e⁻ + B(CH2tBu)Cl2 → BCl2⁺ + CH2tBu + 2 e⁻", "ωB97M-V": 11.69, "PBE0-D3(BJ)": 11.69, "r²SCAN-D4": 11.49, "B2GP-PLYP-D3(BJ)": 11.63, "CCSD(T)": 11.74}, {"member": "e⁻ + Al(CH2tBu)Cl2 → AlCl2⁺ + CH2tBu + 2 e⁻", "ωB97M-V": 11.28, "PBE0-D3(BJ)": 11.23, "r²SCAN-D4": 11.09, "B2GP-PLYP-D3(BJ)": 11.2, "CCSD(T)": 11.28}, {"member": "e⁻ + Ga(CH2tBu)Cl2 → GaCl2⁺ + CH2tBu + 2 e⁻", "ωB97M-V": 11.29, "PBE0-D3(BJ)": 11.22, "r²SCAN-D4": 11.16, "B2GP-PLYP-D3(BJ)": 11.27}, {"member": "e⁻ + In(CH2tBu)Cl2 → InCl2⁺ + CH2tBu + 2 e⁻", "ωB97M-V": 10.79, "PBE0-D3(BJ)": 10.68, "r²SCAN-D4": 10.61, "B2GP-PLYP-D3(BJ)": 10.79}], "agreement": {"margin": 0.05, "all methods": {"on_each_member's_sign": {"agree": 4, "disagree": 0}, "on_each_pair's_order": {"agree": 5, "disagree": 0, "too_close_to_tell": 1}}, "PBE0-D3(BJ) against ωB97M-V": {"on_each_member's_sign": {"agree": 4, "disagree": 0}, "on_each_pair's_order": {"agree": 5, "disagree": 0, "too_close_to_tell": 1}, "mean_difference": -0.0575, "mean_absolute_difference_as_percent_of_the_mean_size": 0.5, "mean_absolute_difference_in_changes_between_members_as_percent_of_their_mean_size": 12.9}, "r²SCAN-D4 against ωB97M-V": {"on_each_member's_sign": {"agree": 4, "disagree": 0}, "on_each_pair's_order": {"agree": 5, "disagree": 0, "too_close_to_tell": 1}, "mean_difference": -0.175, "mean_absolute_difference_as_percent_of_the_mean_size": 1.6, "mean_absolute_difference_in_changes_between_members_as_percent_of_their_mean_size": 8.1}, "B2GP-PLYP-D3(BJ) against ωB97M-V": {"on_each_member's_sign": {"agree": 4, "disagree": 0}, "on_each_pair's_order": {"agree": 5, "disagree": 0, "too_close_to_tell": 1}, "mean_difference": -0.04, "mean_absolute_difference_as_percent_of_the_mean_size": 0.4, "mean_absolute_difference_in_changes_between_members_as_percent_of_their_mean_size": 10.3}, "CCSD(T) against ωB97M-V": {"on_each_member's_sign": {"agree": 2, "disagree": 0}, "on_each_pair's_order": {"agree": 1, "disagree": 0}, "mean_difference": 0.025, "mean_absolute_difference_as_percent_of_the_mean_size": 0.2, "mean_absolute_difference_in_changes_between_members_as_percent_of_their_mean_size": 12.2}}}, {"quantity": "the threshold at 0 K of dissociative attachment, with the electron on what remains, in eV", "methods_and_checks": ["A threshold is the least energy that an electron has to bring for the parts at rest, with no barrier or resonance calculated, and a negative one means that the step gives out energy. Single points in PySCF, in a triple-zeta basis with diffuse functions (quadruple zeta for CCSD(T)), on ωB97X-D3(BJ) structures, with a shared spin–orbit shift and, unless the value is vertical, zero-point energy. A member may never have been made. Each ion has the lowest form that any start reached. Other isomers weren't searched for, and may lie lower. Thresholds of attachment aren't checked against measurements."], "members": [{"member": "e⁻ + B(CH2tBu)Cl2 → BCl2⁻ + CH2tBu", "ωB97M-V": 3.06, "PBE0-D3(BJ)": 3.08, "r²SCAN-D4": 2.92, "B2GP-PLYP-D3(BJ)": 3.11, "CCSD(T)": 2.97}, {"member": "e⁻ + Al(CH2tBu)Cl2 → AlCl2⁻ + CH2tBu", "ωB97M-V": 1.12, "PBE0-D3(BJ)": 1.07, "r²SCAN-D4": 1.05, "B2GP-PLYP-D3(BJ)": 1.14, "CCSD(T)": 1.11}, {"member": "e⁻ + Ga(CH2tBu)Cl2 → GaCl2⁻ + CH2tBu", "ωB97M-V": 0.05, "PBE0-D3(BJ)": 0.06, "r²SCAN-D4": -0.05, "B2GP-PLYP-D3(BJ)": 0.13}, {"member": "e⁻ + In(CH2tBu)Cl2 → InCl2⁻ + CH2tBu", "ωB97M-V": -0.61, "PBE0-D3(BJ)": -0.67, "r²SCAN-D4": -0.82, "B2GP-PLYP-D3(BJ)": -0.69}], "agreement": {"margin": 0.05, "all methods": {"on_each_member's_sign": {"agree": 3, "disagree": 0, "too_close_to_tell": 1}, "on_each_pair's_order": {"agree": 6, "disagree": 0}}, "PBE0-D3(BJ) against ωB97M-V": {"on_each_member's_sign": {"agree": 3, "disagree": 0, "too_close_to_tell": 1}, "on_each_pair's_order": {"agree": 6, "disagree": 0}, "mean_difference": -0.02, "mean_absolute_difference_as_percent_of_the_mean_size": 2.9, "mean_absolute_difference_in_changes_between_members_as_percent_of_their_mean_size": 2.5}, "r²SCAN-D4 against ωB97M-V": {"on_each_member's_sign": {"agree": 3, "disagree": 0, "too_close_to_tell": 1}, "on_each_pair's_order": {"agree": 6, "disagree": 0}, "mean_difference": -0.13, "mean_absolute_difference_as_percent_of_the_mean_size": 10.7, "mean_absolute_difference_in_changes_between_members_as_percent_of_their_mean_size": 3.8}, "B2GP-PLYP-D3(BJ) against ωB97M-V": {"on_each_member's_sign": {"agree": 3, "disagree": 0, "too_close_to_tell": 1}, "on_each_pair's_order": {"agree": 6, "disagree": 0}, "mean_difference": 0.0175, "mean_absolute_difference_as_percent_of_the_mean_size": 4.8, "mean_absolute_difference_in_changes_between_members_as_percent_of_their_mean_size": 4.2}, "CCSD(T) against ωB97M-V": {"on_each_member's_sign": {"agree": 2, "disagree": 0}, "on_each_pair's_order": {"agree": 1, "disagree": 0}, "mean_difference": -0.05, "mean_absolute_difference_as_percent_of_the_mean_size": 2.4, "mean_absolute_difference_in_changes_between_members_as_percent_of_their_mean_size": 4.1}}}]}